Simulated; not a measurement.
{"formula": "Pb2Fe(CN)6", "space_group": "P-3", "property": "effective masses", "method": {"name": "r²SCAN+rVV10 without spin–orbit coupling or phonons, as the bare bands' conductivity masses, averaged over each edge's carriers at 300 K", "program": "The DFT code and BoltzTraP2 26.3.1"}, "notes": ["A carrier's mass is the harmonic mean over directions.", "The distance to the next band is the least at one k-point, among the states within 0.1 eV of the edge.", "Spin–orbit coupling on its heavy atoms can change the masses markedly.", "Coordinates of k are in the reciprocal axes of the conventional cell.", "The remaining notes are on the crystal's structure and ground state.", "The gap in r²SCAN+rVV10 is typically 20 to 30% too narrow, by our tests.", "With spin–orbit coupling a gap in r²SCAN+rVV10 is usually too narrow, so it needn't be nearer the real one than the gap without."], "caution": "Some of these results are doubtful; see the notes after them.", "structure": {"cell": {"a": 7.121, "c": 5.27}, "sites": [["Pb", "2d", "1/3", "2/3", 0.3899], ["Fe", "1a", 0, 0, 0], ["C", "6g", 0.06, 0.2423, 0.8037], ["N", "6g", 0.0912, 0.3983, 0.6937]], "relaxed_in": "r²SCAN+rVV10", "starting_structure": "a calculated one from the Materials Project"}, "values": {"electron_mass_mₑ": 2.3, "electron_masses_by_direction_mₑ": {"in the ab plane": 2.0, "along c": 3.1}, "electron_density_of_states_mass_mₑ": 6.6, "effective_density_of_conduction_states_at_300_K_per_cm3": 4.2e+20, "conduction_bottom_at": "near k = (0.43, −0.39, 0.05)", "distance_to_the_next_conduction_band_eV": 0.01, "hole_mass_mₑ": 5.4, "hole_masses_by_direction_mₑ": {"in the ab plane": 7.3, "along c": 3.5}, "hole_density_of_states_mass_mₑ": 15, "effective_density_of_valence_states_at_300_K_per_cm3": 1.4e+21, "valence_top_at": "A", "distance_to_the_next_valence_band_eV": 0.0}, "ground_state": {"method": "r²SCAN+rVV10", "program": "dft", "energy_above_hull_meV_per_atom": 207, "magnetic_order": "none"}, "notes_on_the_results": {"notes": ["HSE06 puts the valence top at M, so the holes' masses may differ from these."], "on_the_method": {"known_error": "We have no test on bands as narrow as its holes', whose masses depend strongly on the functional, and whose real carriers often hop as small polarons."}}, "run_times": {"this_property": ["r²SCAN+rVV10 single point with band energies, 5 runs (15 atoms, 48 k-points): from 6 s (bands at 44 k-points) to 19 s (bands at 320 k-points) on 16 vCPUs (AMD EPYC), summing to 72 s.", "r²SCAN+rVV10 single point with band energies, 2 runs (15 atoms, 48 k-points): 8 s (bands at 1 k-point) and 9 s (bands at 18 k-points) on 4 vCPUs (AMD EPYC).", "BoltzTraP2, band interpolation and Boltzmann transport (15 atoms, 6 bands, 569 irreducible k-points): 33 s on 4 vCPUs (AMD EPYC).", "Together these used 23 vCPU-minutes."]}}